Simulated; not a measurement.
{"series": "Loss of Cl from TaClZ4 as a radical, in the gas", "what_changes": "the ligand Z, which stays", "about": "These values are gathered from the members' own records, and the series may have further members that aren't given here. A pair of members is compared in the methods that have both. The methods disagree on it if two put it in opposite orders, each by more than any stated margin, and it's otherwise too close to tell if one is within that margin. Signs are counted likewise. A percentage is null where the mean size is within the margin. Agreement between methods doesn't show that they're right.", "quantities": [{"quantity": "the reaction's enthalpy at 298 K, in kJ/mol", "methods_and_checks": ["Single points, in Gaussian bases, on PBE0-D3(BJ) structures, with shared vibrational and spin–orbit terms. CCSD(T) is in a triple-zeta basis, with MP2's correction to quadruple zeta. A member may never have been made. The check that follows covers only the members that are marked as within it. On 30 measured transition metals' bond enthalpies (nearly all to F, Cl or methyl, and none of them to Zr or Hf), ωB97M-V is off by a mean of 18 kJ/mol (4.8%), and passes the marks that were set beforehand."], "members": [{"member": "TaF4Cl (Z = F)", "note": "It's within the check.", "ωB97M-V": 410.3, "PBE0-D3(BJ)": 411.1, "r²SCAN-D4": 424.0, "ωB97M(2)": 414.5, "CCSD(T)": 411.9}, {"member": "TaCl5 (Z = Cl)", "note": "It's within the check.", "ωB97M-V": 341.2, "PBE0-D3(BJ)": 352.0, "r²SCAN-D4": 364.2, "ωB97M(2)": 351.8, "CCSD(T)": 346.9}, {"member": "TaCl(NH2)4 (Z = NH2, amido)", "note": "It's within the check.", "ωB97M-V": 426.5, "PBE0-D3(BJ)": 426.6, "r²SCAN-D4": 442.6, "ωB97M(2)": 435.3, "CCSD(T)": 430.7}, {"member": "TaCl(NMe2)4 (Z = NMe2, dimethylamido)", "note": "It's within the check.", "ωB97M-V": 414.2, "PBE0-D3(BJ)": 415.3, "r²SCAN-D4": 432.7, "ωB97M(2)": 426.2}, {"member": "TaCl(OH)4 (Z = OH, hydroxo)", "note": "It's within the check.", "ωB97M-V": 432.6, "PBE0-D3(BJ)": 433.0, "r²SCAN-D4": 444.0, "ωB97M(2)": 438.1, "CCSD(T)": 434.9}, {"member": "TaCl(OiPr)4 (Z = OiPr, isopropoxo)", "note": "It's within the check.", "ωB97M-V": 457.9, "PBE0-D3(BJ)": 455.4, "r²SCAN-D4": 462.0, "ωB97M(2)": 465.4}], "agreement": {"margin": 4.0, "all methods": {"on_each_member's_sign": {"agree": 6, "disagree": 0}, "on_each_pair's_order": {"agree": 13, "disagree": 0, "too_close_to_tell": 2}}, "PBE0-D3(BJ) against ωB97M-V": {"on_each_member's_sign": {"agree": 6, "disagree": 0}, "on_each_pair's_order": {"agree": 14, "disagree": 0, "too_close_to_tell": 1}, "mean_difference": 1.78, "mean_absolute_difference_as_percent_of_the_mean_size": 0.6, "mean_absolute_difference_in_changes_between_members_as_percent_of_their_mean_size": 10.5}, "r²SCAN-D4 against ωB97M-V": {"on_each_member's_sign": {"agree": 6, "disagree": 0}, "on_each_pair's_order": {"agree": 13, "disagree": 0, "too_close_to_tell": 2}, "mean_difference": 14.5, "mean_absolute_difference_as_percent_of_the_mean_size": 3.5, "mean_absolute_difference_in_changes_between_members_as_percent_of_their_mean_size": 17.8}, "ωB97M(2) against ωB97M-V": {"on_each_member's_sign": {"agree": 6, "disagree": 0}, "on_each_pair's_order": {"agree": 13, "disagree": 0, "too_close_to_tell": 2}, "mean_difference": 8.1, "mean_absolute_difference_as_percent_of_the_mean_size": 2.0, "mean_absolute_difference_in_changes_between_members_as_percent_of_their_mean_size": 8.4}, "CCSD(T) against ωB97M-V": {"on_each_member's_sign": {"agree": 4, "disagree": 0}, "on_each_pair's_order": {"agree": 6, "disagree": 0}, "mean_difference": 3.45, "mean_absolute_difference_as_percent_of_the_mean_size": 0.9, "mean_absolute_difference_in_changes_between_members_as_percent_of_their_mean_size": 4.9}}}, {"quantity": "the length of the bond that breaks, in Å", "methods_and_checks": ["Relaxed in PBE0-D3(BJ), in the DFT code. On 33 measured gas-phase bond lengths, PBE0-D3(BJ) is off by a mean of 0.009 Å (0.5%), and passes the marks that were set beforehand."], "members": [{"member": "TaF4Cl (Z = F)", "PBE0-D3(BJ)": 2.261}, {"member": "TaCl5 (Z = Cl)", "PBE0-D3(BJ)": 2.313}, {"member": "TaCl(NH2)4 (Z = NH2, amido)", "PBE0-D3(BJ)": 2.413}, {"member": "TaCl(NMe2)4 (Z = NMe2, dimethylamido)", "PBE0-D3(BJ)": 2.459}, {"member": "TaCl(OH)4 (Z = OH, hydroxo)", "PBE0-D3(BJ)": 2.396}, {"member": "TaCl(OiPr)4 (Z = OiPr, isopropoxo)", "PBE0-D3(BJ)": 2.446}]}]}